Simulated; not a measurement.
{"formula": "Ti5Fe6Al", "space_group": "Immm", "property": "Mössbauer parameters", "of": {"nucleus": "57Fe"}, "method": {"name": "r²SCAN", "program": "dft", "known_error": "In our tests its isomer shifts missed 37 measured ones by 0.07 mm/s on average, and its splittings were typically a quarter off, but far more in FeSi, FeP and FeSe and where d orbitals are nearly degenerate."}, "notes": ["The parameters are for atoms at rest. Velocities are for the γ ray of 14.41 keV. The splitting has the sign of eQVzz, for the excited level's tabulated quadrupole moment Q of +160 mb (Stone, IAEA, INDC(NDS)-0833, 2021). A site's number counts its element's sites in the structure's order.", "The isomer shift is against α-iron, at room temperature, from the density at the nucleus by a straight line that is fitted to the measured shifts of 37 sites.", "The remaining notes are on the crystal's structure and ground state.", "r²SCAN puts the magnetic metals Cr, Fe and Co too low in energy beside many of their compounds, so one that has been made can seem unstable, most of all where that element is among its competing phases."], "values": {"sites": {"Fe1": {"isomer_shift_mm_per_s": -0.16, "quadrupole_splitting_mm_per_s": 0.27, "Vzz_1e21_V_per_m2": 1.54, "asymmetry": 0.58, "Vzz_axis": "along c"}, "Fe2": {"isomer_shift_mm_per_s": -0.21, "quadrupole_splitting_mm_per_s": -0.2, "Vzz_1e21_V_per_m2": -1.19, "asymmetry": 0.06, "Vzz_axis": "along its bonds to Al and Ti"}}, "mean_isomer_shift_mm_per_s": -0.19}, "structure": {"cell": {"a": 4.122, "b": 5.844, "c": 12.384}, "sites": [["Ti", "2a", 0, 0, 0], ["Ti", "4i", 0, 0, 0.3395], ["Ti", "4j", 0.5, 0, 0.1684], ["Fe", "4h", 0, 0.2551, 0.5], ["Fe", "8l", 0, 0.248, 0.168], ["Al", "2d", 0.5, 0, 0.5]], "relaxed_in": "r²SCAN", "starting_structure": "a calculated one from the Alexandria database"}, "ground_state": {"method": "r²SCAN", "program": "dft", "energy_above_hull_meV_per_atom": 19, "magnetic_order": "none"}, "notes_on_the_results": {"notes": ["By Löwdin's projections, Fe1's d orbitals hold 7.04 electrons, and dxy + dx²−y² − (dxz + dyz)/2 − dz² is +0.03, with z along the axis of Vzz; Fe2's d orbitals hold 7.02 electrons, and dxy + dx²−y² − (dxz + dyz)/2 − dz² is −0.03, with z along the axis of Vzz. These counts move charge from anions to cations, so they compare only between sites with like neighbours, and to about 0.03 electron. A positive imbalance makes Vzz more positive, but uneven p orbitals, which aren't counted, often outweigh it."]}, "run_times": {"this_property": ["r²SCAN single point with electric field gradients (12 atoms, 1,280 k-points): 20 s on 16 vCPUs (AMD EPYC).", "r²SCAN single point with electric field gradients (12 atoms, 576 k-points): 31 s on 4 vCPUs (AMD EPYC).", "r²SCAN single point (12 atoms, 576 k-points): 40 s on 4 vCPUs (AMD EPYC).", "Together these used 10 vCPU-minutes."]}}